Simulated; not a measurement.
{"formula": "In3Se", "space_group": "Imm2", "property": "Bader charges", "method": {"name": "r²SCAN+rVV10, with Bader's analysis of the density", "program": "our DFT code", "known_error": "In our tests on over 100 crystals, our DFT code's and VASP's mean charges of an element differed by 0.01 e in the median, and by about 0.3 e at most, in perchlorates, where our DFT code's match a calculation with all the electrons."}, "notes": ["Sites are numbered by element in the order of the structure's list, and are given only where an element's atoms differ by 0.05 e or more.", "A Bader charge is not an oxidation state: in a salt it's usually smaller, and in an alloy it also counts how the atoms share the space.", "Our own script averages the atoms' charges, and gives any maximum of the density on a bond between two like atoms of a non-metal or metalloid to those atoms.", "Electrons between the atoms, as in an electride, count as an atom's unless the density has a maximum there."], "caution": "The crystal's structure or ground state is in some doubt; see the notes after the results.", "values": {"mean_charges_e": {"In": 0.3, "Se": -0.91}, "charges_of_unlike_sites_e": {"In1": 0.55, "In2": 0.18}, "mean_basin_volumes_Å3": {"In": 25.6, "Se": 29.8}}, "structure": {"cell": {"a": 4.119, "b": 11.275, "c": 4.587}, "sites": [["In", "2a", 0, 0, 0], ["In", "4d", 0, 0.2561, 0.2172], ["Se", "2b", 0, 0.5, 0.0657]], "relaxed_in": "r²SCAN+rVV10", "starting_structure": "a calculated one from the Alexandria database"}, "ground_state": {"method": "r²SCAN+rVV10", "program": "our DFT code", "energy_above_hull_meV_per_atom": 84, "magnetic_order": "none"}, "notes_on_the_results": {"notes": ["The remaining notes are on the crystal's structure and ground state.", "The crystal's relaxation moved far from the starting structure."]}, "run_times": {"this_property": ["Our DFT code, r²SCAN+rVV10 single point with Bader charges (4 atoms, 1,944 k-points): 11 s on 16 vCPUs (AMD EPYC)."]}}